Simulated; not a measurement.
{"formula": "K6Yb3P5S20", "space_group": "C2/c", "property": "a calculation that gave no result", "of": "relaxed structure and ground state", "method": {"name": "HSEsol", "program": "dft", "in_general": "The crystal is relaxed with density functional theory in a plane-wave PAW code, using HSEsol, a hybrid of PBEsol with a quarter of exact exchange at short range, with spin. DFT starts from a learned potential's guess (PET-MAD or PET-OMat) where that lies near the starting structure, and from the starting structure too where the guess goes far. A few collinear magnetic orders are tried wherever a moment survives, and the relaxation keeps the starting symmetry unless such an order lowers it. All this is at 0 K, for perfectly ordered crystals, without zero-point energy, spin–orbit coupling, a Hubbard U or long-range dispersion forces. Here r²SCAN relaxes each crystal first and searches its magnetic orders. HSEsol then relaxes it again on a coarser k-mesh, and its energy is corrected to the usual mesh by the change that r²SCAN shows between the two. In HSE06, where we tested it, that leaves an error of about 2 meV per atom in an insulator, and up to 20 in a metal. Where both functionals give a crystal no moments and a gap of over 0.15 eV, and r²SCAN shows that the coarser mesh displaces its structure, that is corrected in the same way."}, "notes": ["Its times may leave out other runs that it had begun."], "structure": {"relaxed_in": null, "starting_structure": "a measured one from the Crystallography Open Database", "before_relaxation": {"space_group": "C2/c", "cell": {"a": 27.12, "b": 12.551, "c": 25.193, "beta": 118.94}, "sites": [["K", "8f", 0.0308, 0.1786, 0.0217], ["K", "8f", 0.0686, 0.2107, 0.2303], ["K", "8f", 0.0722, 0.2054, 0.732], ["K", "8f", 0.1682, 0.3326, 0.577], ["K", "8f", 0.1779, 0.4018, 0.3624], ["K", "8f", 0.2178, 0.2899, 0.0736], ["Yb", "8f", 0.0141, 0.4903, 0.8775], ["Yb", "8f", 0.125, 0.0062, 0.4374], ["Yb", "8f", 0.2327, 0.0302, 0.2434], ["P", "8f", 0.0674, 0.2624, 0.4078], ["P", "8f", 0.0831, 0.2621, 0.9056], ["P", "8f", 0.1267, 0.4623, 0.69], ["P", "8f", 0.1697, 0.0006, 0.5947], ["P", "8f", 0.1773, 0.0278, 0.3362], ["S", "8f", 0.021, 0.1267, 0.3848], ["S", "8f", 0.0341, 0.1338, 0.8969], ["S", "8f", 0.0454, 0.356, 0.4604], ["S", "8f", 0.0503, 0.3509, 0.332], ["S", "8f", 0.0505, 0.3483, 0.8263], ["S", "8f", 0.0679, 0.3733, 0.6204], ["S", "8f", 0.0821, 0.4445, 0.2177], ["S", "8f", 0.0863, 0.3658, 0.9706], ["S", "8f", 0.0935, 0.0479, 0.5278], ["S", "8f", 0.0951, 0.0302, 0.3158], ["S", "8f", 0.1503, 0.2248, 0.4515], ["S", "8f", 0.1599, 0.2024, 0.9277], ["S", "8f", 0.163, 0.1311, 0.1393], ["S", "8f", 0.1736, 0.4496, 0.1634], ["S", "8f", 0.1819, 0.3695, 0.7601], ["S", "8f", 0.1911, 0.1003, 0.7954], ["S", "8f", 0.1958, 0.1628, 0.3013], ["S", "8f", 0.2087, 0.1166, 0.6585], ["S", "8f", 0.2154, 0.0325, 0.0523], ["S", "8f", 0.2264, 0.0249, 0.4279]]}}, "notes_on_the_results": {"notes": ["For this cell, the hybrid's levels need more than 48 GiB of memory, and no run with more gave a result here."]}, "run_times": {"this_calculation": ["The learned potential PET-MAD, first guess at the structure, which DFT may not use (136 atoms): 44 s on 4 vCPUs (AMD EPYC).", "r²SCAN single point, with its SCF unconverged, 57 runs (136 atoms, spin-polarised): from 13 min to 1.8 h (both of those: 4 k-points, light settings) on 16 vCPUs, summing to 32 h.", "r²SCAN single point, with its SCF unconverged, 8 runs (136 atoms, spin-polarised): from 28 min (12 k-points) to 3.4 h (24 k-points) on 32 vCPUs, summing to 12 h.", "r²SCAN single point, 63 runs (136 atoms, spin-polarised): from 33 min to 4.6 h (both of those: 4 k-points, light settings) on 32 vCPUs, summing to 136 h.", "r²SCAN single point, 8 runs (136 atoms, 4 k-points, light settings): from 3.1 min to 38 min (spin-polarised) on 16 vCPUs, summing to 2.4 h.", "r²SCAN relaxation, with its SCF unconverged (136 atoms, 12 k-points, spin-polarised): 42 min on 32 vCPUs (Intel Xeon).", "r²SCAN relaxation, with its SCF unconverged (136 atoms, 3 k-points, spin-polarised): 17 min on 16 vCPUs (AMD EPYC).", "r²SCAN relaxation, 2 runs (136 atoms, spin-polarised): 3.8 h (3 k-points, 6 steps) and 8.8 h (12 k-points, 9 steps) on 32 vCPUs.", "r²SCAN single point, out of memory, 3 runs (136 atoms, spin-polarised): from 2 s to 6 s (both of those: 24 k-points) on 32 vCPUs (Intel Xeon), summing to 10 s.", "The DFT code, check of an input that wasn't run, unfinished, 2 runs: 3.4 to 4.8 min each on 32 vCPUs (Intel Xeon).", "HSEsol single point, with its SCF unconverged (136 atoms, 3 k-points, spin-polarised): 28 min on 32 vCPUs (AMD EPYC).", "Together these used 5763 vCPU-hours."]}}